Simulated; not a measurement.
{"formula": "LaCo2Ru", "space_group": "R3m", "property": "Bader charges", "method": {"name": "r²SCAN, with Bader's analysis of the density", "program": "our DFT code", "known_error": "In our tests on over 100 crystals, our DFT code's and VASP's mean charges of an element differed by 0.01 e in the median, and by about 0.3 e at most, in perchlorates, where our DFT code's match a calculation with all the electrons."}, "notes": ["Sites are numbered by element in the order of the structure's list, and are given only where an element's atoms differ by 0.05 e or more.", "A Bader charge is not an oxidation state: in a salt it's usually smaller, and in an alloy it also counts how the atoms share the space.", "Our own script averages the atoms' charges, and gives any maximum of the density on a bond between two like atoms of a non-metal or metalloid to those atoms.", "Electrons between the atoms, as in an electride, count as an atom's unless the density has a maximum there.", "The remaining notes are on the crystal's structure and ground state.", "r²SCAN puts the magnetic metals Cr, Fe and Co too low in energy beside many of their compounds, so one that has been made can seem unstable, most of all where that element is among its competing phases.", "r²SCAN can give a metal moments that are too large, or that the real one lacks, and can choose the wrong order."], "caution": "The crystal's structure or ground state is in some doubt; see the notes after the results.", "structure": {"cell": {"a": 4.194, "c": 15.211}, "sites": [["La", "3a", 0, 0, 0], ["Co", "3a", 0, 0, 0.1854], ["Co", "3a", 0, 0, 0.5012], ["Ru", "3a", 0, 0, 0.8104]], "relaxed_in": "r²SCAN", "starting_structure": "a calculated one from the Alexandria database"}, "values": {"mean_charges_e": {"La": 1.48, "Co": -0.28, "Ru": -0.91}, "charges_of_unlike_sites_e": {"Co1": -0.33, "Co2": -0.24}, "mean_basin_volumes_Å3": {"La": 23.5, "Co": 16.1, "Ru": 21.6}}, "ground_state": {"method": "r²SCAN", "program": "our DFT code", "energy_above_hull_meV_per_atom": 103, "magnetic_order": "antiferromagnetic"}, "notes_on_the_results": {"notes": ["The remaining notes are on the crystal's structure and ground state.", "The ground state leaves out spin–orbit coupling, which is strong on Ru, and can change or remove the moments, and with them the order and any gap."]}, "run_times": {"this_property": ["Our DFT code, r²SCAN single point with Bader charges (8 atoms, 1,728 k-points, spin-polarised): 44 s on 16 vCPUs (AMD EPYC)."]}}